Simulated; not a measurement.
{"formula": "Rb3Tm2BiS6", "space_group": "C2/m", "property": "Bader charges", "method": {"name": "r²SCAN+rVV10, with Bader's analysis of the density", "program": "our DFT code", "known_error": "In our tests on ten compounds of lanthanides with 4f in the core, our DFT code's charge on the lanthanide was 0.03 to 0.08 e higher than VASP's, and no other element's differed by more."}, "notes": ["A Bader charge is not an oxidation state: in a salt it's usually smaller, and in an alloy it also counts how the atoms share the space.", "Our own script averages the atoms' charges, and gives any maximum of the density on a bond between two like atoms of a non-metal or metalloid to those atoms.", "The values leave out spin–orbit coupling.", "The remaining notes are on the crystal's structure and ground state.", "Tm is calculated as trivalent, with its 4f electrons held in the core, so their moment and levels are left out. Its PAW file is pslibrary's, regenerated with an added f projector that was set by agreement with VASP.", "Tm's empty 4f level may really lie below the conduction band, and narrow the gap.", "Without spin–orbit coupling, the gap in r²SCAN+rVV10 of a compound of Pb, Bi or Po can be far wider than the real one, as it is in PbTe and Bi₂Te₃."], "values": {"mean_charges_e": {"Rb": 0.8, "Tm": 1.99, "Bi": 1.39, "S": -1.29}, "mean_basin_volumes_Å3": {"Rb": 27.0, "Tm": 14.7, "Bi": 22.0, "S": 31.6}}, "structure": {"cell": {"a": 6.995, "b": 12.112, "c": 7.943, "beta": 107.07}, "sites": [["Rb", "2a", 0, 0, 0], ["Rb", "4g", 0, 0.337, 0], ["Tm", "4h", 0, 0.167, 0.5], ["Bi", "2d", 0, 0.5, 0.5], ["S", "4i", 0.2192, 0, 0.6934], ["S", "8j", 0.2376, 0.3274, 0.6948]], "relaxed_in": "r²SCAN+rVV10", "starting_structure": "a calculated one from the Alexandria database"}, "ground_state": {"method": "r²SCAN+rVV10", "program": "our DFT code", "energy_above_hull_meV_per_atom": 0, "magnetic_order_without_4f_moments": "none"}, "run_times": {"this_property": ["Our DFT code, r²SCAN+rVV10 single point with Bader charges (12 atoms, 135 k-points): 41 s on 16 vCPUs (Intel Xeon)."]}}